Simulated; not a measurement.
{"formula": "SrZn3Al4", "space_group": "P4/mmm", "property": "relaxed structure and formation energy", "method": {"name": "r²SCAN", "program": "dft", "known_error": "On alloys and other crystals with few anions or none in our tests, it missed measured formation enthalpies by 0.05 eV per atom and volumes by 1.5% on average. Its competing phases and elements may have used any of our builds. Put on one zero, their energies agreed within 0.13 meV per atom in nine of ten, but about one magnetic run in fifty ended in another state."}, "notes": ["A learned potential took the relaxation's first steps, and DFT finished it. No distortion of lower symmetry was looked for, except any that an order of spins or orbitals brings, so the crystal may be unstable against one.", "The hull is built from a list of measured and predicted phases of these elements, in the same method. Most of those were relaxed by a learned potential and then loosely by DFT, which in a few left the potential's cell as it was.", "The states at the Fermi level are averaged over about 0.1 eV.", "A label such as Zn1 counts that element's sites, in the structure's order.", "The formation energy is relative to fcc Sr (ferromagnetic in r²SCAN, unlike the real metal; the moments lower that metal by about 8 meV per Sr atom), hcp Zn and fcc Al.", "Our list of phases has no other structure of this formula, so none was compared."], "values": {"formation_energy_eV_per_atom": -0.206, "energy_above_hull_meV_per_atom": 22, "cohesive_energy_eV_per_atom": 2.78, "band_gap_eV": 0.0, "states_at_fermi_level_per_eV_per_atom": 0.25, "unenhanced_sommerfeld_coefficient_mJ_per_K2_per_mol_of_atoms": 0.6, "density_g_per_cm3": 4.23, "volume_Å3_per_atom": 19.2, "magnetic_order": "none", "dimensions_of_bonding": 3, "is_polar": false, "nearest_neighbours_Å": {"Zn–Zn": 2.5, "Zn–Al": 2.59, "Sr–Zn": 3.28}, "neighbours": {"Sr": "8 Zn at 3.28 Å and 8 Al at 3.47 Å", "Zn1": "8 Al at 2.59 Å [cube]", "Zn2": "1 Zn at 2.50 Å, 4 Al at 2.60 Å and 4 Sr at 3.28 Å", "Al": "4 Zn (2 at 2.59 and 2 at 2.60 Å), 5 Al (1 at 2.91 and 4 at 3.03 Å) and 2 Sr at 3.47 Å"}, "lowest_mixture_of_other_formulas": [{"formula": "SrZnAl3", "space_group": "I4mm", "share_of_atoms": 0.519, "formation_energy_eV_per_atom": -0.316, "structure_is_by_analogy": true}, {"formula": "Sr4Zn51", "space_group": "R-3", "share_of_atoms": 0.293, "formation_energy_eV_per_atom": -0.219, "structure_is_from": "the Materials Project"}, {"formula": "Al", "share_of_atoms": 0.189}], "energy_above_that_mixture_meV_per_atom": 22}, "structure": {"cell": {"a": 4.283, "c": 8.376}, "sites": [["Sr", "1a", 0, 0, 0], ["Zn", "1b", 0, 0, 0.5], ["Zn", "2h", 0.5, 0.5, 0.1492], ["Al", "4i", 0, 0.5, 0.326]], "relaxed_in": "r²SCAN", "before_relaxation": {"source": "a calculated one from the Alexandria database", "space_group": "P4/mmm", "cell": {"a": 4.351, "c": 8.347}, "sites": [["Sr", "1a", 0, 0, 0], ["Zn", "1b", 0, 0, 0.5], ["Zn", "2h", 0.5, 0.5, 0.1509], ["Al", "4i", 0, 0.5, 0.3269]]}}, "notes_on_the_results": {"notes": ["No lower state came from starting with parallel spins."]}, "run_times": {"relaxation_and_ground_state": ["The learned potential PET-MAD, first guess at the structure, which DFT may not use (8 atoms): 11 s on 4 vCPUs (Intel Xeon).", "r²SCAN single point, 5 runs (8 atoms): from 5 s (192 k-points, light settings) to 10 s (192 k-points, spin-polarised, light settings) on 4 vCPUs (AMD EPYC), summing to 40 s.", "r²SCAN relaxation (8 atoms, 294 k-points, 5 steps): 15 s on 4 vCPUs (Intel Xeon).", "r²SCAN relaxation (8 atoms, 576 k-points, 4 steps): 7 s on 16 vCPUs (AMD EPYC).", "r²SCAN single point with band energies (8 atoms, 294 k-points, bands at 148 k-points): 8 s on 4 vCPUs (AMD EPYC).", "Together these used 6.8 vCPU-minutes."]}}